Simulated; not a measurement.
{"formula": "LaAcCuO4", "space_group": "I4mm", "property": "band gap", "method": {"name": "HSE06, without phonons or spin–orbit coupling, but for the values that name the coupling", "program": "dft", "known_error": "In our tests on nine magnetic oxides of copper, HSE06's gap was always wider than the measured one, by 1.4 eV on average."}, "notes": ["Whether the gap is direct is judged in the zone of the magnetic cell, which is twice as large as the crystal's primitive cell and folds its bands.", "Excitations within a partly filled d shell can absorb light far below this gap.", "That is with the moments along c, and is only an estimate, since a magnet's band edges may be other states in the two methods.", "The remaining notes are on the crystal's structure and ground state.", "r²SCAN can choose the wrong magnetic order, or give one to a crystal that really has none."], "values": {"band_gap_eV": 3.0, "gap_type": "indirect", "least_direct_gap_eV": 3.36, "band_gap_with_spin_orbit_eV": 2.98, "sizes_of_the_largest_moments_within_atomic_spheres_μB": {"Cu": 0.68}}, "structure": {"cell": {"a": 3.811, "c": 13.521}, "sites": [["La", "2a", 0, 0, 0], ["Cu", "2a", 0, 0, 0.3693], ["Ac", "2a", 0, 0, 0.7234], ["O", "2a", 0, 0, 0.1752], ["O", "2a", 0, 0, 0.5425], ["O", "4b", 0, 0.5, 0.3661]], "relaxed_in": "r²SCAN", "starting_structure": "a calculated one from the Alexandria database"}, "ground_state": {"method": "r²SCAN", "program": "dft", "energy_above_hull_meV_per_atom": 17, "band_gap_eV": 0.83, "band_gap_with_spin_orbit_eV": 0.81, "magnetic_order": "antiferromagnetic"}, "notes_on_the_results": {"notes": ["The gap with spin–orbit coupling is HSE06's, less the 0.02 eV that the coupling takes from the gap in r²SCAN on this structure."]}, "run_times": {"this_property": ["HSE06 single point with band energies (14 atoms, 36 k-points, bands at 7 k-points, spin-polarised): 40 s on 32 vCPUs (Intel Xeon)."]}}